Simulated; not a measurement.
{"formula": "HfNb3O6", "space_group": "R-3", "property": "dielectric response", "method": {"name": "r²SCAN perturbation theory, at 0 K", "program": "dft"}, "notes": ["In our tests on crystals that have gaps under 1.5 eV and no Pb or Bi, the electronic permittivity was up to 40% off.", "The indices and the reflectance, at normal incidence, hold well below the gap and above the vibrations, and the polarisability is by Clausius and Mossotti's relation. A single permittivity is a mean over directions, and the single index and the reflectance follow from the mean electronic permittivity. The principal indices are listed lowest first, and the birefringence is their spread.", "Tensors have x along a and y in the plane of a and b, and a Born tensor is that of the atom at its site's listed position, with a row for each direction of the field. An element's sites are numbered in the structure's order.", "The listed frequencies are harmonic, at Γ and transverse, with each degenerate set given once. Stability away from Γ wasn't calculated.", "The values leave out spin–orbit coupling.", "The remaining notes are on the crystal's structure and ground state.", "The gap in r²SCAN is typically 20 to 30% too narrow, by our tests."], "caution": "Some of these results are doubtful; see the notes after them.", "structure": {"cell": {"a": 8.152, "c": 14.552}, "sites": [["Hf", "6c", 0, 0, 0.2246], ["Nb", "18f", 0.0212, 0.2101, 0.4226], ["O", "18f", 0.0223, 0.2041, 0.6726], ["O", "18f", 0.0818, 0.5043, 0.8306]], "relaxed_in": "r²SCAN", "starting_structure": "a guess, made by putting other elements into another crystal's structure, and relaxing or resizing it with learned potentials"}, "values": {"static_permittivity": 13.1, "electronic_permittivity": 6.16, "ionic_permittivity": 6.9, "refractive_index": 2.48, "principal_refractive_indices": [2.463, 2.463, 2.523], "birefringence": 0.06, "reflectance_below_the_gap": 0.181, "electronic_polarisability_Å3_per_formula_unit": 21.1, "static_permittivity_tensor": [[13.1, 0, 0], [0, 13.1, 0], [0, 0, 12.9]], "electronic_permittivity_tensor": [[6.06, 0, 0], [0, 6.06, 0], [0, 0, 6.36]], "born_charges_e": [{"site": "Hf", "mean": 5.92, "tensor": [[6.38, 0.09, 0], [-0.09, 6.38, 0], [0, 0, 5.0]]}, {"site": "Nb", "mean": 2.94, "tensor": [[2.05, 0.23, -0.45], [0.36, 3.6, -0.13], [-0.56, -0.47, 3.16]]}, {"site": "O1", "mean": -2.41, "tensor": [[-2.34, 0.9, 1.05], [0.79, -1.56, -0.57], [1.02, -0.47, -3.34]]}, {"site": "O2", "mean": -2.5, "tensor": [[-4.07, -1.68, -0.74], [-1.64, -1.94, -0.66], [-0.88, -0.94, -1.48]]}], "infrared_active_frequencies_cm-1": [165, 177, 229, 240, 259, 280, 306, 308, 367, 378, 411, 426, 455, 460, 516, 545, 657, 767], "permittivity_that_each_adds": [0.96, 0.17, 0.1, 0.3, 0.03, 0.16, 0.29, 0.09, 0.0, 0.97, 0.31, 0.99, 0.13, 0.03, 0.52, 0.64, 1.21, 0.01], "other_optical_frequencies_cm-1": [121, 123, 133, 177, 230, 231, 268, 286, 296, 336, 388, 401, 423, 433, 453, 455, 530, 541, 655, 789], "highest_polar_longitudinal_frequency_cm-1": 777}, "ground_state": {"method": "r²SCAN", "program": "dft", "energy_above_hull_meV_per_atom": 0, "magnetic_order": "none"}, "notes_on_the_results": {"notes": ["The k-mesh may be coarse for the vibrations. It wasn't refined further, since a small error in their forces would change the static permittivity by under 4%.", "The least direct gap is only 1.50 eV in r²SCAN, whose gaps are usually too narrow, so the electronic permittivity and the figures that follow from it may be too large. In our tests r²SCAN's ε∞ was 7% above measurement in GaAs, but 29% in Cu₂O, whose band edge has d states.", "Of the 6.90 that the ions add to the mean permittivity, 1.21 comes from the vibration at 657 cm⁻¹ (kinetic energy 97% O), 0.99 from that at 426 cm⁻¹ (86% O and 12% Nb) and 0.97 from that at 378 cm⁻¹ (88% O and 12% Nb). The lowest vibration that adds 0.1 or more is at 165 cm⁻¹ (49% Hf and 42% Nb), and adds 0.96. The polar vibrations' mean frequency, weighted by what each adds and taken over inverse squares, is 301 cm⁻¹.", "The lowest optical vibration's kinetic energy is 48% Hf, 37% Nb and 16% O, and the highest one's 98% O.", "The structure's symmetry forbids piezoelectricity."], "on_the_method": {"known_error": "In our tests against measurements, in r²SCAN, electronic permittivities over 5, in transition metals' compounds, were typically 16% too high (12 crystals), and static ones under 20 in those compounds were 13% off (10, mostly measured at room temperature)."}}, "run_times": {"this_property": ["r²SCAN DFPT Γ-point phonons, permittivity and Born charges with their ground state (20 atoms, 80 k-points, 80-point k-mesh for the density and further k-points of its own for the field's response): 96 s on 16 vCPUs (AMD EPYC)."]}}